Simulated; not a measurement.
{"formula": "La3Ag4Zn2", "space_group": "C2/m", "property": "plasma frequency and Fermi velocity", "method": {"name": "r²SCAN", "program": "The DFT code and BoltzTraP2 26.3.1", "known_error": "In our tests on 28 metals, its plasma frequencies missed the measured ones by 13% in the median and were mostly too high, most of all in the magnets Fe and FeSn, at 1.7 and 2.6 times the measured."}, "notes": ["BoltzTraP2 interpolated the bands from 6238 irreducible k-points. The sums over the Fermi surface are at 300 K, without spin–orbit coupling. The plasma frequency is Drude's, unscreened. All electrons are taken to have one mean free path λ, which isn't calculated. Correlations that make electrons heavier are left out."], "values": {"plasma_frequency_eV": 3.82, "rms_fermi_velocity_1e5_m_per_s": 4.35, "resistivity_times_mean_free_path_1e-16_ohm_m2": 16.5, "lowest_plasma_frequency_eV": 3.15, "highest_plasma_frequency_eV": 4.23, "resistivity_times_mean_free_path_along_best_axis_1e-16_ohm_m2": 13.9, "resistivity_times_mean_free_path_along_worst_axis_1e-16_ohm_m2": 23.4}, "structure": {"cell": {"a": 11.078, "b": 4.724, "c": 8.995, "beta": 113.6}, "sites": [["La", "2a", 0, 0, 0], ["La", "4i", 0.3367, 0, 0.3343], ["Ag", "4i", 0.0621, 0, 0.388], ["Ag", "4i", 0.2816, 0, 0.9383], ["Zn", "4i", 0.3851, 0, 0.716]], "relaxed_in": "r²SCAN", "starting_structure": "a calculated one from the Alexandria database"}, "ground_state": {"method": "r²SCAN", "program": "dft", "energy_above_hull_meV_per_atom": 6, "magnetic_order": "none"}, "notes_on_the_results": {"notes": ["The plasma frequency is 4.23 eV at 13° from [10−1], 4.00 along b and 3.15 along [101], with a root mean square of 3.82. On their own k-mesh, these sums have 0.71 states per eV and atom at the Fermi level.", "The resistivity times λ is 13.9 × 10⁻¹⁶ Ω m² at 12° from [10−1], 14.9 along b and 23.4 along [101], with a harmonic mean of 16.5."]}, "run_times": {"this_property": ["r²SCAN single point with band energies, 14 runs (9 atoms, 240 k-points): from 13 s (bands at 116 k-points) to 42 s (bands at 1,247 k-points) on 16 vCPUs (AMD EPYC), summing to 7.3 min.", "BoltzTraP2, band interpolation and Boltzmann transport, 4 runs (9 atoms, 7 bands): from 4 s (116 irreducible k-points) to 19 s (2,017 irreducible k-points) on 4 vCPUs (AMD EPYC), summing to 32 s.", "BoltzTraP2, band interpolation and Boltzmann transport (9 atoms, 7 bands, 6,238 irreducible k-points): 3.2 min on 32 vCPUs (AMD EPYC).", "Together these used 3.7 vCPU-hours."]}}